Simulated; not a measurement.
{"reaction": "LiEt → Li + Et", "what": "Loss of Et from ethyllithium as a radical, in the gas", "ligands": {"Et": "ethyl"}, "about": "Each species is calculated as one uncharged molecule in vacuum, in its lowest form found, whatever its form in a real solid, liquid or vapour. Molecules are chosen to fill series, and some have never been made.", "series": ["Loss of Et from MEt as a radical, in the gas", "Loss of X from LiX as a radical, in the gas"], "method": {"program": "The DFT code, in Gaussian basis sets, with all electrons and scalar relativity (X2C).", "structures": "Shapes, conformers and spins were searched with the learned potential OrbMol-v2. The lowest few of each spin were then relaxed in PBE0-D3(BJ), which also gave the harmonic vibrations. That used x2c-TZVPPall on C and H, and the energies' basis on other atoms.", "energies": "Single points on those structures, each with a search for lower electronic states, in x2c-TZVPPall (quadruple zeta from K on) with added diffuse functions, and with no counterpoise correction. Open shells are unrestricted, and so is a singlet where that lowers it. Each species has the spin that is lowest in ωB97M-V, which is the main method. ωB97M(2) is a double hybrid.", "CCSD(T)": "On restricted Hartree–Fock orbitals, in x2c-TZVPPall, plus MP2's change on going to x2c-QZVPPall with added diffuse functions. Hf to Hg instead have cc-pwCVTZ-PP and cc-pwCVQZ-PP, with core potentials. The valence is correlated, with any shells just under it, and the rest is frozen. It isn't extrapolated to a complete basis.", "thermal_terms": "An ideal gas at 1 bar, of rigid rotors with PBE0-D3(BJ)'s unscaled harmonic vibrations. The entropy of modes under about 100 cm⁻¹ is damped by Grimme's formula. Only one conformer counts, so entropies and free energies of floppy molecules are rough. All the methods share these terms, and the spin–orbit shift.", "charges_and_bond_orders": "Intrinsic charges and spin populations come from the DFT code's own form of intrinsic atomic orbitals, and bond orders are Wiberg–Mayer indices in similar orbitals.", "spin_orbit_coupling": "Only degenerate radicals' first-order lowering is counted, from their PBE0 orbitals, or for a free atom from the DFT code's built-in PBE atom."}, "check_against_measurements": "This reaction counts as unchecked, as the check had too few cases like it. On 36 measured main-group bond enthalpies (nearly all to H, halogens or alkyls, and none of them to Ga or In), ωB97M-V is off by a mean of 10 kJ/mol (3.1%), and passes the marks that were set beforehand.", "check_of_the_search": "Of 139 random reactions that were searched again, with 2.5 times the effort and other random starts, 0 of 263 species and 2 of 32 saddles came out over 4 kJ/mol lower. The largest fall in a barrier was 41 kJ/mol (13%). The reaction enthalpies moved by a mean of 0.1 kJ/mol (0.04%). That leaves out 1 whose repeat hadn't ended.", "products_less_reactants": {"enthalpy_at_298_K_kJ_per_mol": {"ωB97M-V": 175.0, "PBE0-D3(BJ)": 146.8, "r²SCAN-D4": 139.1, "ωB97M(2)": 166.5, "CCSD(T)": 168.2}, "agreement": "The 5 values agree on its sign. They span 36 kJ/mol, or 20% of ωB97M-V's.", "its_parts_kJ_per_mol": {"ωB97M-V electronic energy": 178.9, "spin–orbit shift": 0.0, "PBE0-D3(BJ) zero-point energy": -8.3, "heating to 298 K": 4.4}, "PBE0-D3(BJ)_entropy_at_298_K_J_per_mol_K": 122, "ωB97M-V_Gibbs_energy_at_1_bar_kJ_per_mol": {"298 K": 139, "500 K": 114, "700 K": 90}, "D3(BJ)_dispersion's_part_of_PBE0's_value_kJ_per_mol": 3.0}, "the_broken_bond_in_PBE0-D3(BJ)": {"ligand": "Et", "distances_Å": {"Li–C": 1.981}, "bond_order": 0.46, "relaxed_force_constant_N_per_m": 104, "ligand's_intrinsic_charge_e": -0.75, "ligand's_Bader_charge_e": -0.89, "electronic_energy_to_part_the_unrelaxed_fragments_kJ_per_mol": 196, "their_relaxation_afterwards_kJ_per_mol": {"the rest": 0, "the ligand": -47}}, "ceilings_on_the_rate": {"method": "A rough ceiling, as no path was searched: the equilibrium constant, times the rate at which the two products would rejoin if every collision of hard spheres 5 Å across did so, and at most kT/h. A barrier to rejoining, a change of spin or the need to line up makes the real rate lower, perhaps by powers of ten. It's the forward rate alone, in the high-pressure limit, so a small molecule at a reactor's pressure can be far slower, and a surface far faster. The rates aren't checked against measurements, and an error of 10 kJ/mol changes one 8-fold at 300 °C. The methods share their entropies, whose error can be tenfold too, and isn't in the spread.", "200 °C": {"log10_of_the_rate_per_s": {"ωB97M-V": -2.8, "PBE0-D3(BJ)": 0.4, "r²SCAN-D4": 1.2, "ωB97M(2)": -1.8, "CCSD(T)": -2.0}, "spread_across_methods_in_powers_of_ten": 4.0, "in_ωB97M-V": {"set_by": "the products' parting", "ΔH_kJ_per_mol": 176, "log10_of_the_prefactor_of_exp(−ΔH/RT)_per_s": 16.7}}, "300 °C": {"log10_of_the_rate_per_s": {"ωB97M-V": 0.6, "PBE0-D3(BJ)": 3.2, "r²SCAN-D4": 3.8, "ωB97M(2)": 1.4, "CCSD(T)": 1.2}, "spread_across_methods_in_powers_of_ten": 3.3, "in_ωB97M-V": {"set_by": "the products' parting", "ΔH_kJ_per_mol": 176, "log10_of_the_prefactor_of_exp(−ΔH/RT)_per_s": 16.6}}, "400 °C": {"log10_of_the_rate_per_s": {"ωB97M-V": 2.9, "PBE0-D3(BJ)": 5.1, "r²SCAN-D4": 5.7, "ωB97M(2)": 3.6, "CCSD(T)": 3.4}, "spread_across_methods_in_powers_of_ten": 2.8, "in_ωB97M-V": {"set_by": "the products' parting", "ΔH_kJ_per_mol": 176, "log10_of_the_prefactor_of_exp(−ΔH/RT)_per_s": 16.6}}}, "species": [{"species": "LiEt", "name": "ethyllithium", "formula": "C2H5Li", "spin": "singlet", "starts_relaxed": {"by the learned potential": 16, "by DFT, until clearly higher": 3}, "in_PBE0-D3(BJ)": {"bonds_to_the_centre": [{"ligand": "Et", "count": 1, "distances_Å": {"Li–C": 1.981}, "bond_order": 0.46, "relaxed_force_constant_N_per_m": 104, "ligand's_intrinsic_charge_e": -0.75}], "centre's_charge_e": {"intrinsic": 0.75, "Bader": 0.89}, "dipole_moment_D": 5.74, "highest_filled_level_eV": -4.6, "orbital_gap_eV": 3.46, "zero_point_energy_kJ_per_mol": 164.1, "entropy_at_298_K_J_per_mol_K": 273, "strongest_harmonic_infrared_bands_[cm⁻¹,km/mol]": [[175, 104], [441, 116], [2962, 79], [2977, 116], [3060, 70]], "atoms_Å": "Li 0.000 0.000 0.000; C 0.833 0.674 -2.816; C 0.650 1.237 -1.404; H -0.104 0.273 -3.221; H 1.550 -0.154 -2.837; H 1.194 1.409 -3.551; H -0.033 2.098 -1.454; H 1.604 1.673 -1.072"}}, {"species": "Li", "name": "lithium atom", "formula": "Li", "spin": "doublet", "⟨S²⟩_in_ωB97M-V": 0.75, "in_PBE0-D3(BJ)": {"centre's_intrinsic_spin_population": 1.0, "dipole_moment_D": 0.0, "highest_filled_level_eV": -3.81, "orbital_gap_eV": 3.04, "zero_point_energy_kJ_per_mol": 0.0, "entropy_at_298_K_J_per_mol_K": 139, "atoms_Å": "Li 0.000 0.000 0.000"}}, {"species": "Et", "name": "ethyl radical", "formula": "C2H5", "smiles": "[CH2]C", "spin": "doublet", "⟨S²⟩_in_ωB97M-V": 0.753}], "run_times": ["search over shapes, conformers and spins, with the learned potential OrbMol-v2, 2 runs (7 to 8 atoms): 14 to 18 s each on 4 vCPUs (AMD EPYC, Intel Xeon).", "PBE0-D3(BJ) relaxations and vibrations, in the DFT code, 3 runs (1 to 8 atoms): 8 to 38 s each on 4 vCPUs (AMD EPYC).", "single points in four functionals, with PBE0's charges and bond orders, in the DFT code, 3 runs (1 to 8 atoms): 13 to 52 s each on 4 vCPUs (AMD EPYC).", "CCSD(T) in a triple-zeta basis, and MP2 in a quadruple-zeta one, in the DFT code (8 atoms): 11 s on 8 vCPUs (AMD EPYC).", "CCSD(T) in a triple-zeta basis, and MP2 in a quadruple-zeta one, in the DFT code, 2 runs (1 to 7 atoms): 5 to 9 s each on 4 vCPUs (AMD EPYC).", "PBE0-D3(BJ) single points of the two unrelaxed fragments, in the DFT code (1 atoms): 7 s on 4 vCPUs (AMD EPYC)."]}